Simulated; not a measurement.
{"material": "amorphous Si₁₄S₅₆Te₃₀", "family": "infrared chalcogenide glasses", "design": {"base": "S", "second": "Te", "second_percent": 30, "third": "Si", "third_percent": 14, "fourth": null, "fourth_percent": 0}, "nominal_atomic_percent": {"S": 56.0, "Si": 14.0, "Te": 30.0}, "method": "One cell of this glass, which learned potentials quenched from the melt and DFT then relaxed. One cell's values scatter about the glass's. The melts were cooled under a load, which was chosen to bring six trial glasses near their measured densities. So fast a quench leaves more disorder than a real glass has, and the composition may really crystallise or unmix. The cells were relaxed in r²SCAN+rVV10 at one k-point, without spin, first by VASP and then more tightly by our DFT code, which moved this cell's atoms by up to 0.23 Å. The density, the neighbours, the spectrum and HSE06's levels are our DFT code's, of the cells as it left them. The moduli, the formation energy and any dielectric constant are VASP's, of the cells as VASP had left them. A cell counts as relaxed if no force is over 0.15 eV/Å. A learned potential proposes how the ions follow a strain or a field, and directions in which it slides are pinned. That can leave one cell's modulus a fifth too high. The moduli are Voigt's averages, an upper bound. Neighbours are counted within 0.4 Å of the sum of their covalent radii but not across four-membered rings, and their means are over the atoms. The mean bond length averages each kind of bond's median. The formation energy is from the elements' crystals and molecules, whose runs had their own cutoff and k-meshes, with no correction. The electrons' responses are plain r²SCAN's. The spectrum is our DFT code's, of independent electrons on a 2×2×2 mesh, with the empty bands raised by HSE06's shift. Tauc's line is fitted where α is 100,000 to 400,000 per cm. The index is at 1550 nm, from that spectrum alone. The index leaves out the defects' absorption, below the Tauc gap or under 0.25 eV in r²SCAN. From that cut up to the foot of the range of Tauc's fit, or to 0.2 eV above the cut if that is higher, ε₂ is capped by a curve of Tauc's form, (1 − cut/E)², which is scaled to meet the spectrum there, so that ε₂ falls to zero with no step. That shape is a choice. The cut, and the share of ε₂ that the cap keeps, are the whole glass's. A nearly gapless cell's index can be a fifth from the others'.", "check_against_measurements": {"summary": "Against measurements on chalcogenide films and glasses, this method's mean error, and its root-mean-square error in a change, were: density 3% low and 4% (32 cases, and 1 with no value); Young's modulus 14% low and 20% (32 cases); index 7% high and 11% (18 cases); dielectric constant κ 4% high and 24% (8 cases, and 2 with no value); Tauc gap 22% low and 29% (27 cases). Over amorphous materials of all sorts, they were 1% high and 2% for 50 bond lengths, and 1% high and 13% for 53 coordination numbers. Between like materials the Tauc gap did no better than predicting no change. There were too few cases to judge dielectric constant κ. No formation energy or thermal conductivity was compared. The check didn't have the cap on the spectrum, or our DFT code's relaxation, spectra and levels, so the errors with those are untested.", "properties": {"density": {"bar": "met", "least_change_taken_as_resolved": "10%"}, "Young's modulus": {"bar": "missed, with an error in a change of 20%, against a bar of 13% and 44% for predicting no change", "least_change_taken_as_resolved": "22%"}, "refractive index": {"bar": "missed, with an error in a change of 11%, against a bar of 3.5% and 22% for predicting no change", "least_change_taken_as_resolved": "13%"}, "mean bond length": {"bar": "missed, with an error in a change of 2.7% among films, against a bar of 2% and 22% for predicting no change", "least_change_taken_as_resolved": "4%"}, "mean coordination number": {"bar": "missed, with an error in a change of 13% (15% among films), against a bar of 10% and 69% for predicting no change", "least_change_taken_as_resolved": "17%"}}, "failed": {"Tauc gap, between like materials": "an error in a change of 29%, against a bar of 9% and 24% for predicting no change"}}, "atoms_in_the_cell": {"S": 56, "Si": 14, "Te": 30}, "density_g_per_cm3": 3.351, "mean_coordination": 2.36, "mean_bond_length_angstrom": 2.332, "formation_energy_ev_per_atom": -0.19, "refractive_index": 2.729, "tauc_gap_ev": 1.0, "hse06_gap_between_levels_at_gamma_ev": 0.508, "failures": ["It gave no elastic constants. They came out unstable, which this method's noise can cause.", "It gave no response to a field. As VASP had left it, its ε∞ was very uneven or far too large, as a level in the gap can make it, and is left out."], "structure_from_the_learned_potential": {"cubic_cell_side_angstrom": 14.25, "positions_angstrom": {"S": [[2.77, 9.344, 2.39], [8.866, 0.757, 2.556], [11.444, 2.02, 4.129], [12.542, 0.915, 12.521], [7.768, 2.98, 9.69], [6.301, 8.799, 3.204], [8.267, 9.77, 0.482], [12.758, 13.626, 6.695], [9.426, 6.712, 1.167], [3.889, 7.552, 10.39], [0.909, 2.482, 0.518], [5.516, 6.094, 5.113], [12.891, 5.621, 0.974], [13.706, 8.673, 7.464], [8.578, 1.385, 6.124], [10.366, 3.321, 0.14], [7.956, 13.215, 13.572], [10.025, 6.751, 13.509], [10.096, 8.575, 7.574], [2.421, 4.319, 9.204], [8.792, 5.228, 6.974], [4.012, 3.973, 13.901], [1.648, 0.337, 3.536], [7.607, 12.021, 2.682], [4.198, 7.625, 13.884], [5.819, 1.956, 2.051], [3.191, 3.453, 3.076], [13.881, 9.029, 3.159], [0.803, 8.271, 14.04], [5.218, 11.606, 0.071], [0.379, 11.585, 0.94], [2.143, 14.028, 7.453], [13.748, 13.486, 12.401], [5.853, 12.733, 10.95], [8.485, 6.523, 9.916], [6.49, 5.884, 12.388], [1.36, 8.036, 7.16], [9.531, 9.376, 3.953], [8.401, 3.816, 3.592], [4.973, 10.408, 8.389], [2.934, 10.57, 11.288], [5.939, 5.487, 1.777], [12.764, 11.837, 1.858], [2.435, 2.522, 10.136], [4.28, 1.661, 9.715], [4.068, 2.46, 6.202], [1.741, 6.357, 4.12], [5.652, 14.026, 7.557], [5.568, 4.828, 8.578], [4.955, 0.781, 13.297], [8.323, 3.175, 0.011], [6.292, 9.374, 11.549], [13.832, 11.946, 6.551], [11.369, 12.288, 0.462], [11.77, 5.784, 8.592], [2.208, 9.305, 5.752]], "Si": [[4.709, 3.742, 1.661], [7.303, 11.65, 0.626], [5.901, 13.154, 13.001], [8.04, 9.915, 2.646], [7.847, 2.541, 1.975], [9.858, 6.613, 8.255], [1.555, 8.412, 3.893], [3.873, 0.949, 7.702], [5.268, 7.594, 12.036], [5.175, 5.758, 14.062], [7.661, 4.9, 8.774], [9.313, 1.952, 4.315], [4.584, 9.604, 10.228], [0.833, 9.523, 1.463]], "Te": [[10.379, 10.363, 11.147], [12.955, 4.355, 11.992], [7.6, 7.412, 4.695], [9.814, 3.189, 11.002], [11.906, 3.092, 6.268], [11.126, 0.553, 0.308], [0.364, 13.621, 10.082], [8.68, 13.223, 8.924], [0.153, 1.446, 6.804], [11.244, 12.262, 9.351], [7.716, 9.441, 7.998], [3.345, 13.243, 2.386], [6.106, 0.057, 5.21], [11.448, 6.85, 4.605], [14.2, 0.758, 1.911], [14.152, 10.792, 8.775], [11.221, 1.609, 9.275], [12.927, 10.154, 12.069], [2.686, 0.063, 12.889], [13.577, 3.059, 9.676], [13.547, 5.209, 5.18], [12.483, 7.841, 13.816], [8.398, 11.692, 6.644], [2.209, 3.948, 6.763], [12.356, 6.833, 10.8], [11.009, 5.114, 2.3], [1.24, 4.464, 2.016], [4.292, 12.179, 4.643], [4.93, 6.787, 7.32], [3.352, 12.836, 10.533]]}}, "structure_relaxed_by_dft": {"cubic_cell_side_angstrom": 14.393, "positions_angstrom": {"S": [[2.646, 9.496, 2.819], [9.015, 0.934, 2.639], [11.608, 2.065, 4.33], [12.223, 14.179, 12.315], [7.652, 3.137, 10.234], [6.468, 9.259, 3.781], [8.071, 9.842, 0.614], [12.811, 13.28, 7.111], [9.66, 6.663, 1.131], [4.104, 7.889, 10.498], [1.07, 2.602, 0.495], [5.685, 6.274, 5.289], [12.971, 5.334, 0.467], [14.039, 8.584, 8.124], [8.699, 1.499, 6.239], [10.033, 3.41, 13.86], [8.112, 13.254, 13.687], [10.165, 6.939, 13.609], [10.447, 8.333, 7.624], [2.237, 4.444, 8.31], [8.869, 5.048, 7.312], [4.195, 4.246, 14.07], [1.507, 0.473, 3.577], [7.502, 12.317, 2.63], [4.27, 7.927, 13.971], [5.848, 2.291, 2.311], [3.202, 3.89, 3.059], [13.93, 9.529, 3.743], [0.762, 8.331, 0.35], [5.196, 11.925, 14.323], [0.21, 11.662, 1.111], [2.15, 13.886, 7.303], [14.285, 13.773, 12.544], [6.057, 13.212, 11.007], [8.636, 6.614, 10.121], [6.669, 6.231, 12.614], [1.578, 8.108, 7.678], [9.903, 9.915, 3.666], [8.647, 3.98, 3.617], [5.226, 10.632, 8.407], [3.25, 10.954, 11.375], [6.0, 5.855, 1.832], [13.065, 12.375, 2.329], [2.241, 2.931, 9.674], [4.028, 1.892, 9.37], [3.955, 2.145, 5.81], [1.395, 6.618, 4.381], [5.629, 14.196, 7.675], [5.592, 5.002, 8.737], [5.256, 1.001, 13.434], [8.035, 3.181, 0.001], [6.534, 9.67, 11.651], [13.833, 11.581, 7.094], [11.393, 12.527, 1.176], [11.961, 5.698, 8.776], [2.231, 9.482, 6.25]], "Si": [[4.813, 4.072, 1.715], [7.227, 11.806, 0.583], [6.068, 13.456, 13.108], [8.027, 10.261, 2.726], [7.923, 2.671, 2.068], [10.0, 6.427, 8.496], [1.42, 8.755, 4.39], [3.791, 0.842, 7.49], [5.448, 7.925, 12.184], [5.284, 6.076, 14.233], [7.676, 4.957, 9.121], [9.449, 2.087, 4.448], [4.855, 9.918, 10.288], [0.675, 9.703, 1.915]], "Te": [[10.45, 10.055, 11.451], [12.979, 3.97, 12.047], [7.731, 7.344, 4.624], [9.966, 3.14, 11.031], [12.198, 3.133, 6.415], [11.362, 0.359, 0.073], [0.519, 13.699, 10.194], [8.194, 11.734, 8.828], [0.114, 0.987, 6.854], [10.82, 12.085, 9.619], [8.234, 9.279, 7.252], [3.34, 13.659, 2.469], [6.176, 13.97, 5.332], [11.717, 6.685, 3.87], [14.35, 0.863, 1.79], [0.081, 10.763, 9.396], [10.942, 1.746, 8.637], [12.906, 10.43, 12.476], [2.986, 0.405, 12.875], [13.43, 2.52, 9.746], [13.711, 6.137, 5.598], [12.668, 7.87, 13.964], [9.309, 11.251, 5.681], [1.874, 3.353, 6.123], [12.649, 6.626, 11.034], [11.154, 4.699, 1.831], [1.171, 4.585, 1.881], [4.206, 12.171, 4.527], [5.195, 7.05, 7.54], [3.595, 13.213, 10.582]]}}, "structure_as_vasp_had_left_it": {"cubic_cell_side_angstrom": 14.37, "positions_angstrom": {"S": [[2.647, 9.494, 2.78], [8.998, 0.909, 2.642], [11.596, 2.045, 4.325], [12.188, 14.178, 12.27], [7.671, 3.127, 10.226], [6.411, 9.203, 3.766], [8.024, 9.796, 0.614], [12.868, 13.314, 7.0], [9.627, 6.652, 1.133], [4.081, 7.859, 10.479], [1.043, 2.583, 0.478], [5.67, 6.217, 5.297], [12.944, 5.344, 0.476], [14.004, 8.605, 8.053], [8.693, 1.485, 6.238], [10.023, 3.405, 13.853], [8.081, 13.207, 13.672], [10.123, 6.925, 13.595], [10.424, 8.319, 7.587], [2.294, 4.472, 8.498], [8.868, 5.038, 7.302], [4.177, 4.217, 14.05], [1.497, 0.448, 3.567], [7.448, 12.268, 2.627], [4.25, 7.897, 13.947], [5.839, 2.263, 2.306], [3.175, 3.814, 3.051], [13.915, 9.524, 3.716], [0.75, 8.321, 0.322], [5.162, 11.88, 14.289], [0.193, 11.65, 1.081], [2.187, 13.93, 7.298], [14.237, 13.745, 12.496], [6.038, 13.174, 10.991], [8.651, 6.604, 10.11], [6.649, 6.204, 12.598], [1.555, 8.092, 7.636], [9.835, 9.872, 3.677], [8.633, 3.955, 3.615], [5.195, 10.61, 8.39], [3.229, 10.922, 11.362], [5.963, 5.826, 1.841], [13.01, 12.331, 2.291], [2.292, 2.904, 9.792], [4.07, 1.879, 9.436], [4.011, 2.24, 5.885], [1.395, 6.609, 4.322], [5.659, 14.202, 7.681], [5.603, 4.984, 8.756], [5.231, 0.982, 13.419], [8.031, 3.163, 0.004], [6.51, 9.638, 11.623], [13.895, 11.628, 7.012], [11.354, 12.488, 1.131], [11.968, 5.704, 8.752], [2.25, 9.442, 6.212]], "Si": [[4.789, 4.037, 1.718], [7.188, 11.759, 0.581], [6.041, 13.416, 13.089], [7.975, 10.214, 2.724], [7.912, 2.647, 2.068], [10.006, 6.418, 8.477], [1.428, 8.741, 4.348], [3.83, 0.892, 7.522], [5.428, 7.895, 12.162], [5.262, 6.047, 14.213], [7.689, 4.949, 9.116], [9.44, 2.067, 4.445], [4.828, 9.889, 10.267], [0.673, 9.695, 1.884]], "Te": [[10.433, 10.041, 11.385], [13.001, 3.999, 12.027], [7.698, 7.319, 4.63], [9.983, 3.137, 11.018], [12.174, 3.154, 6.393], [11.326, 0.363, 0.057], [0.506, 13.7, 10.151], [8.185, 11.746, 8.78], [0.161, 1.061, 6.832], [10.828, 12.057, 9.543], [8.191, 9.231, 7.257], [3.324, 13.6, 2.461], [6.157, 14.006, 5.326], [11.681, 6.693, 3.873], [14.313, 0.842, 1.783], [0.105, 10.779, 9.325], [10.953, 1.747, 8.626], [12.883, 10.419, 12.435], [2.96, 0.388, 12.866], [13.449, 2.546, 9.723], [13.702, 6.132, 5.568], [12.625, 7.871, 13.938], [9.206, 11.24, 5.693], [1.962, 3.493, 6.263], [12.638, 6.66, 11.022], [11.134, 4.695, 1.837], [1.158, 4.557, 1.879], [4.19, 12.169, 4.562], [5.161, 7.011, 7.54], [3.58, 13.177, 10.562]]}}, "run_times": ["melt and quench on a learned NEP in LAMMPS, and an anneal on PET-MAD-S 1.6, 6 runs (100 atoms): 1,038 to 1,184 s each on 4 vCPUs (AMD EPYC).", "r²SCAN+rVV10 relaxation in our DFT code, 6 runs (100 atoms): 71 to 417 s each on 8 vCPUs (AMD EPYC, Intel Xeon).", "r²SCAN optical spectrum and HSE06 levels in our DFT code, 6 runs (100 atoms): 78 to 183 s each on 16 vCPUs (AMD EPYC)."]}